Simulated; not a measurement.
{"formula": "Ti4Ta4Nb3", "space_group": "C2/m", "property": "magnetic ground state among collinear orders", "method": {"name": "r²SCAN", "program": "dft", "known_error": "On metals with no moment on V to Ni or in an f shell in our tests, it told rightly whether a magnet has a net moment or is an antiferromagnet in 4 of 7, gave moments to 7 of 18 that have no magnetic order, and made weak magnets' moments several times too large. Its competing phases and elements may have used any of our builds. Put on one zero, their energies agreed within 0.13 meV per atom in nine of ten, but about one magnetic run in fifty ended in another state."}, "notes": ["The moments are spins alone, and a site's is that within a sphere whose radius is about 0.4 of its atom's shortest bond.", "A label such as Ti1 counts that element's sites, in the structure's order.", "The values with spin–orbit coupling rest on a further run, with no atom moved and the spins started along c. All the others leave it out."], "caution": "Some of these results are doubtful; see the notes after them.", "values": {"magnetic_order": "antiferromagnetic", "kind_of_order_is_decided_in_this_method": true, "net_moment_μB_per_formula_unit": 0.0, "site_moments_μB": {"Ti1": [0.4, -0.4], "Ti2": [0.4, -0.4], "Ta1": [0.16, -0.16], "Ta2": [0.15, -0.15], "Nb2": [0.16, -0.16]}, "with_spin_orbit": {"sizes_of_spin_moments_μB": {"Ti": 0.39, "Ta": 0.15, "Nb": {"from": 0.0, "to": 0.15}}}, "without_it_on_the_same_k_points": {"sizes_of_spin_moments_μB": {"Ti": 0.39, "Ta": 0.15, "Nb": {"from": 0.0, "to": 0.16}}}, "list_of_orders": [{"order": "spins opposed in all of the Ti1–Ti1 pairs at 2.85 Å and all of the Ti2–Ti2 pairs at 2.85 Å (0.1 μB on Ta and 0.1 μB on Nb)", "energy_meV_per_magnetic_atom": -3.8}, {"order": "spins opposed in all of the Ti1–Ti1 pairs at 2.85 Å (0.2 μB on only half of the Ti, 0.1 μB on Ta and 0.1 μB on Nb)", "energy_meV_per_magnetic_atom": -1.2}, {"order": "no moments", "energy_meV_per_magnetic_atom": 0}]}, "structure": {"cell": {"a": 29.372, "b": 4.644, "c": 2.864, "beta": 93.01}, "sites": [["Ti", "4i", 0.182, 0, 0.4377], ["Ti", "4i", 0.4537, 0, 0.655], ["Ta", "4i", 0.0902, 0, 0.765], ["Ta", "4i", 0.2732, 0, 0.1605], ["Nb", "2a", 0, 0, 0], ["Nb", "4i", 0.3639, 0, 0.9155]], "relaxed_in": "r²SCAN", "starting_structure": "a calculated one from the Alexandria database"}, "ground_state": {"method": "r²SCAN", "program": "dft", "energy_above_hull_meV_per_atom": 43}, "notes_on_the_results": {"notes": ["By their coarse meshes of k-points, the list's energies can be several meV off.", "Spins are opposed in all of the Ti1–Ti1 pairs at 2.86 Å and in all of the Ti2–Ti2 pairs at 2.86 Å. DFT often gives a metal weak moments that the real one lacks, so this one's may not be real.", "This is the lowest state found from 15 collinear starts. The list's distances and energies, per Ti, are from rougher runs with fewer k-points, on the structure relaxed from parallel spins. The order that ends lowest has all of Nb2–Ta2 at 2.78 Å, all of Ti1–Ti1 at 2.85 Å and all of Ti2–Ti2 at 2.85 Å opposed. With the two compared states relaxed and with the full k-points, this state lies 6.5 meV per Ti below the state without moments."]}}